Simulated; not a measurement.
{"formula": "Ba2Pd6AlSn", "space_group": "C2/m", "property": "relaxed structure and formation energy", "method": {"name": "r²SCAN", "program": "dft", "known_error": "On alloys and other crystals with few anions or none in our tests, it missed measured formation enthalpies by 0.05 eV per atom and volumes by 1.5% on average. Its competing phases and elements may have used any of our builds. Put on one zero, their energies agreed within 0.13 meV per atom in nine of ten, but about one magnetic run in fifty ended in another state."}, "notes": ["A learned potential took the relaxation's first steps, and DFT finished it. No distortion of lower symmetry was looked for, except any that an order of spins or orbitals brings, so the crystal may be unstable against one.", "The values with spin–orbit coupling rest on a further run, with no atom moved. All the others leave it out.", "The hull is built from a list of measured and predicted phases of these elements, in the same method. Most of those were relaxed by a learned potential and then loosely by DFT, which in a few left the potential's cell as it was.", "In our tests the cohesive energies of 22 transition metals missed by 0.4 eV per atom on average, and a compound carries its elements' errors in proportion.", "The states at the Fermi level are averaged over about 0.1 eV.", "A label such as Pd1 counts that element's sites, in the structure's order.", "The formation energy is relative to bcc Ba, fcc Pd (ferromagnetic in r²SCAN, unlike the real metal; the moments lower that metal by about 10 meV per Pd atom), fcc Al and grey Sn.", "Our list of phases has no other structure of this formula, so none was compared.", "r²SCAN puts grey tin, the reference for Sn, about 0.1 eV per atom too far below white tin, the metal (against the real difference in Mehl et al., arXiv:2010.07168). So a metal's formation energy can be about 0.1 eV too high for each Sn atom, as our fit to measured intermetallics also finds, with a wide scatter. That changes its energy above the hull only where elemental Sn is a competing phase."], "values": {"formation_energy_eV_per_atom": -0.653, "energy_above_hull_meV_per_atom": 92, "cohesive_energy_eV_per_atom": 4.21, "band_gap_eV": 0.0, "states_at_fermi_level_per_eV_per_atom": 0.34, "unenhanced_sommerfeld_coefficient_mJ_per_K2_per_mol_of_atoms": 0.81, "density_g_per_cm3": 7.64, "volume_Å3_per_atom": 23.0, "magnetic_order": "none", "formation_energy_with_spin_orbit_eV_per_atom": -0.649, "band_gap_with_spin_orbit_eV": 0.0, "states_at_fermi_level_with_spin_orbit_per_eV_per_atom": 0.34, "dimensions_of_bonding": 3, "is_polar": false, "nearest_neighbours_Å": {"Pd–Al": 2.51, "Pd–Sn": 2.65, "Ba–Pd": 3.27}, "neighbours": {"Ba": "11 Pd at 3.27 to 3.60 Å, 2 Al at 3.74 Å and 2 Sn at 3.76 Å [1 more Sn at 4.38 Å]", "Pd1": "1 Al at 2.53 Å, 1 Sn at 2.68 Å, 4 Pd (2 at 2.69 and 2 at 2.76 Å) and 3 Ba (2 at 3.27 and 1 at 3.54 Å) [2 more Pd at 3.51 Å]", "Pd2": "1 Al at 2.51 Å, 1 Sn at 2.65 Å, 4 Pd at 2.69 to 2.95 Å and 4 Ba at 3.36 to 3.60 Å", "Al": "6 Pd (4 at 2.51 and 2 at 2.53 Å)", "Sn": "6 Pd (4 at 2.65 and 2 at 2.68 Å) and 4 Ba at 3.76 Å [2 more Ba at 4.38 Å]"}, "lowest_mixture_of_other_formulas": [{"formula": "BaPd2Sn", "space_group": "Pmmn", "share_of_atoms": 0.4, "formation_energy_eV_per_atom": -0.755, "structure_is_from": "Alexandria"}, {"formula": "Pd2Al", "space_group": "Pnma", "share_of_atoms": 0.3, "formation_energy_eV_per_atom": -0.828, "structure_is_from": "the Materials Project"}, {"formula": "BaPd2", "space_group": "Fd-3m", "share_of_atoms": 0.3, "formation_energy_eV_per_atom": -0.648, "structure_is_from": "the Materials Project"}], "energy_above_that_mixture_meV_per_atom": 92}, "structure": {"cell": {"a": 12.412, "b": 5.767, "c": 8.47, "beta": 130.64}, "sites": [["Ba", "4i", 0.2537, 0, 0.7039], ["Pd", "4i", 0.2459, 0, 0.1145], ["Pd", "8j", 0.0293, 0.244, 0.7853], ["Al", "2a", 0, 0, 0], ["Sn", "2d", 0, 0.5, 0.5]], "relaxed_in": "r²SCAN", "before_relaxation": {"source": "a calculated one from the Alexandria database", "space_group": "C2/m", "cell": {"a": 12.519, "b": 5.832, "c": 8.539, "beta": 130.75}, "sites": [["Ba", "4i", 0.2525, 0, 0.7051], ["Pd", "4i", 0.2462, 0, 0.112], ["Pd", "8j", 0.0267, 0.2449, 0.7836], ["Al", "2a", 0, 0, 0], ["Sn", "2d", 0, 0.5, 0.5]]}}, "notes_on_the_results": {"notes": ["No lower state came from starting with parallel spins."]}, "run_times": {"relaxation_and_ground_state": ["The learned potential PET-MAD, first guess at the structure, which DFT may not use (10 atoms): 20 s on 4 vCPUs (AMD EPYC).", "r²SCAN single point, 2 runs (10 atoms): 13 s (144 k-points, light settings) and 16 s (45 k-points, spin-polarised) on 4 vCPUs (Intel Xeon).", "r²SCAN single point, 3 runs (10 atoms): from 5 s to 9 s (both of those: 144 k-points, spin-polarised, light settings) on 16 vCPUs (AMD EPYC), summing to 22 s.", "r²SCAN relaxation (10 atoms, 180 k-points, 5 steps): 9 s on 16 vCPUs (AMD EPYC).", "r²SCAN single point with band energies (10 atoms, 200 k-points, bands at 300 k-points): 11 s on 16 vCPUs (AMD EPYC).", "r²SCAN single point with density of states (10 atoms, 75 k-points, 600-point k-mesh for the density of states): 9 s on 16 vCPUs (AMD EPYC).", "r²SCAN+SOC single point with density of states (10 atoms, 75 k-points, 600-point k-mesh for the density of states): 28 s on 16 vCPUs (AMD EPYC).", "Together these used 24 vCPU-minutes."]}}